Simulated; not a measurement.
{"formula": "C12H6N4", "space_group": "P-1", "property": "Bader charges", "method": {"name": "r²SCAN+rVV10, with Bader's analysis of the density", "program": "our DFT code", "known_error": "In our tests on over 100 crystals, our DFT code's and VASP's mean charges of an element differed by 0.01 e in the median, and by about 0.3 e at most, in perchlorates, where our DFT code's match a calculation with all the electrons."}, "notes": ["Sites are numbered by element in the order of the structure's list, and are given only where an element's atoms differ by 0.05 e or more.", "A Bader charge is not an oxidation state: in a salt it's usually smaller, and in an alloy it also counts how the atoms share the space.", "Our own script averages the atoms' charges, and gives any maximum of the density on a bond between two like atoms of a non-metal or metalloid to those atoms.", "The remaining notes are on the crystal's structure and ground state.", "In a crystal of molecules, the gap in r²SCAN+rVV10 was typically 35 to 45% narrower than by G₀W₀ in our tests."], "structure": {"cell": {"a": 3.67, "b": 5.735, "c": 10.878, "alpha": 94.48, "beta": 95.38, "gamma": 94.54}, "sites": [["C", "2i", 0.0288, 0.3321, 0.2359], ["C", "2i", 0.0267, 0.9619, 0.9353], ["C", "2i", 0.0822, 0.268, 0.1143], ["C", "2i", 0.133, 0.8366, 0.6954], ["C", "2i", 0.2012, 0.7823, 0.5706], ["C", "2i", 0.2342, 0.0634, 0.7527], ["H", "2i", 0.111, 0.5074, 0.2788], ["H", "2i", 0.2091, 0.3919, 0.0578], ["H", "2i", 0.361, 0.1954, 0.7003], ["N", "2i", 0.1828, 0.1243, 0.8692], ["N", "2i", 0.2636, 0.7401, 0.4695]], "relaxed_in": "r²SCAN+rVV10", "starting_structure": "a measured one from the Crystallography Open Database"}, "values": {"mean_charges_e": {"C": 0.37, "H": 0.12, "N": -1.28}, "charges_of_unlike_sites_e": {"C1": -0.01, "C2": 0.55, "C3": 0.0, "C4": 0.08, "C5": 0.95, "C6": 0.63}, "mean_basin_volumes_Å3": {"C": 9.7, "H": 6.0, "N": 18.5}}, "ground_state": {"method": "r²SCAN+rVV10", "program": "our DFT code", "energy_above_hull_meV_per_atom": 293, "magnetic_order": "none"}, "notes_on_the_results": {"notes": ["The remaining notes are on the crystal's structure and ground state.", "Its volume ends 5% smaller than in the measured structure from which it began. The calculation leaves out thermal and zero-point expansion."]}, "run_times": {"this_property": ["Our DFT code, r²SCAN+rVV10 single point with Bader charges (22 atoms, 180 k-points): 11 s on 16 vCPUs (AMD EPYC)."]}}